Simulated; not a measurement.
{"formula": "LuBi2O4Br", "space_group": "P4/mmm", "property": "spin–orbit splittings at the band edges", "method": {"name": "r²SCAN with spin–orbit coupling", "program": "dft", "known_error": "In our tests on 11 semiconductors with no atom heavier than tellurium, r²SCAN's split-off energies were typically 5% under the measured ones (in Carrier and Wei, arXiv:cond-mat/0403409), while its gaps are usually too narrow, and its spin splittings have had only one test against measurement (Sakano et al., arXiv:1205.3005)."}, "notes": ["The bands, and so the gap, were made self-consistent with spin–orbit coupling, with no atom moved.", "The crystal has an inversion, which with time reversal keeps every level twofold, so no band's spins are split.", "r²SCAN puts lutetium's filled 4f level too high, so it may form the valence top here or mix into it, where a real crystal's doesn't.", "The remaining notes are on the crystal's structure and ground state.", "The gap in r²SCAN is typically 20 to 30% too narrow, by our tests.", "With spin–orbit coupling a gap in r²SCAN is usually too narrow, so it needn't be nearer the real one than the gap without."], "structure": {"cell": {"a": 3.848, "c": 9.24}, "sites": [["Lu", "1a", 0, 0, 0], ["Bi", "2h", 0.5, 0.5, 0.2662], ["O", "4i", 0, 0.5, 0.1453], ["Br", "1b", 0, 0, 0.5]], "relaxed_in": "r²SCAN", "starting_structure": "a measured one from the Crystallography Open Database"}, "values": {"r²SCAN_gap_without_the_coupling_eV": 1.9, "r²SCAN_gap_with_the_coupling_eV": 1.67, "valence_top_at": "R", "conduction_bottom_at": "Γ", "valence_spin_splitting_meV": 0, "valence_spin_splitting_coefficient_α_eV_Å": 0, "conduction_spin_splitting_meV": 0, "conduction_spin_splitting_coefficient_α_eV_Å": 0}, "ground_state": {"method": "r²SCAN", "program": "dft", "energy_above_hull_meV_per_atom": 0, "magnetic_order": "none"}, "notes_on_the_results": {"notes": ["Without the coupling, neither edge is a threefold level that lies clear of the other bands, so no split-off energy is given."]}, "run_times": {"this_property": ["r²SCAN+SOC single point with band energies (8 atoms, 72 k-points, with a search for the band edges over many further k-points): 9 s on 16 vCPUs (AMD EPYC)."]}}